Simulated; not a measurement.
{"material": "amorphous SiO₂/largely crystalline HfO₂ with an oxide layer of 75% Sc and 25% Ti", "family": "dipole layers between amorphous silica and largely crystalline hafnia", "design": {"dopant": "Ti", "codopant": "Sc", "share": 75}, "added_cations_1e14_per_cm2": {"Sc": 5.44, "Ti": 1.81}, "method": "Learned potentials made this structure. NEP89 quenched the two films, and PET-MAD relaxed them, and then, with every mass set to 25 u, melted the middle of the stack at 5000 K, held it at 3200 K for 4.5 ps, cooled it to 1400 K in 9 ps and then to 100 K, and relaxed it. r²SCAN at 500 eV (PAW, Γ point, dipole correction) then relaxed it for up to 12 steps, towards 0.12 eV/Å. Atoms tagged 0 stayed where the potentials put them, and those tagged 2 moved as one body. The undoped stacks' and crystalline oxides' values were calculated beforehand in the DFT code, with the same PAW files. A threshold shift is the vacuum step of a blank, which is the same stack with a layer of HfO₂, less this stack's.", "check_against_measurements": "This method missed its check: for six elements, differences between mean shifts were 0.32 V off, where 0.25 was allowed and predicting no change gives 0.44. That supports a large change's direction, and not its size. The other quantities are unchecked. Measured with Sc alone, in other stacks: −0.05 V for a whole film of its oxide, with fixed charge taken out (Adachi et al., ECS Transactions 11(4), 157, 2007). Measured with Ti alone, in other stacks: about +0.25 V for 1 nm of its oxide (Maeng et al., Applied Physics Letters 96, 082905, 2010).", "limits": "There is no silicon channel, gate metal or fixed charge, and the layer was put at the interface by hand. The potentials have no explicit long-range electrostatics. PET-MAD's energies favour large dipoles more than r²SCAN's do, so it probably exaggerates differences between layers. The slab's free faces can set its gap. The melt's height is fixed by an assumed volume for each oxide, which the added thickness mostly repeats.", "note": "This is one small glass. Its step scatters from glass to glass by 0.6 to 1.2 V, depending on the layer, so only the mean of many is a prediction. A state's shares are as the DFT code divides it among the atoms, and another division would give other shares.", "zero_of_the_shifts": "The blank only adds HfO₂ to HfO₂, which should shift nothing, yet its vacuum step lies 0.26 ± 0.05 V from that of the stack with no layer, for an unknown cause. So the zero of these shifts is unsure by about that much, and those from the blank were mostly more negative than the measured ones. This layer's mean shift is negative from the blank and positive from the stack with no layer, so the calculation doesn't show which way it moves a threshold.", "threshold_shift_of_all_cells_V": {"mean": -0.134, "standard_error": 0.06, "cells": 128, "mean_from_the_stack_with_no_layer": 0.131}, "r2SCAN": {"vacuum_step_hafnia_less_silica_eV": -0.823, "slab_gap_eV": 3.107, "highest_filled_state_shares": {"O": 0.95, "Si": 0.0, "Hf": 0.05, "Sc": 0.0, "Ti": 0.0}, "lowest_empty_state_shares": {"O": 0.22, "Si": 0.0, "Hf": 0.05, "Sc": 0.02, "Ti": 0.72}, "threshold_shift_V": -0.128, "largest_force_left_eV_per_angstrom": 0.103, "dopants": {"Sc": {"effective_coordination_number": 4.72, "oxygen_bond_angstrom": 2.054, "share_of_its_oxygens_on_Si": 0.29, "share_of_its_oxygens_on_Hf": 0.57}, "Ti": {"effective_coordination_number": 3.73, "oxygen_bond_angstrom": 1.842, "share_of_its_oxygens_on_Si": 0.12, "share_of_its_oxygens_on_Hf": 0.62}}, "Si_O_Si_bridges": 43, "oxygens_on_one_Si": 10, "O_O_bonds": 0}, "structure_from_the_learned_potentials": {"cell_angstrom": [10.5, 10.5, 29.0], "elements": "O O O O Si O O Si O O O Si O O Si O O Si O O O O O O O O O O Si O Si O Si O O Si O Si O O O O Si O Si O O Si O O Si Si Si O O Si O O O O O Si Si O Si Si O Si Si Si O O O O O O O O O O Hf Hf Hf Hf Hf O Hf O O Hf Hf O O O O O O O O Hf O O O Hf Hf O Hf O O Hf Hf O Hf O O Hf O O O O O O Hf O O Hf Hf Hf O O Hf Hf Hf O Hf O O O O O O O O O O Sc O O O O Ti O O O O O Sc Sc Sc O Sc O Ti O Sc", "tags": "010000101011000010001100101101100111011101101010101010001111111000110110212121212221211122121222221122121221111222212111122112112111222211111221111111111111111111111", "positions_angstrom": [[1.927, 1.31, 7.819], [2.804, 4.4, 13.623], [3.949, 4.829, 6.048], [0.362, 1.265, 5.698], [1.901, 1.433, 6.186], [4.692, 8.739, 5.564], [5.853, 7.184, 11.968], [2.369, 4.428, 6.178], [1.909, 1.724, 16.896], [0.579, 6.617, 7.622], [1.452, 9.188, 12.077], [3.448, 5.873, 13.752], [9.398, 4.539, 7.399], [5.057, 4.369, 8.249], [8.849, 8.543, 6.244], [2.846, 0.21, 5.672], [0.383, 4.403, 14.72], [0.757, 1.27, 8.936], [10.086, 7.746, 5.522], [2.122, 8.178, 6.043], [9.622, 0.072, 11.729], [6.988, 3.685, 12.892], [7.41, 8.107, 5.611], [7.438, 3.297, 8.624], [5.421, 2.574, 10.137], [5.612, 6.641, 6.858], [4.251, 9.104, 12.852], [3.341, 6.784, 12.36], [5.364, 5.053, 6.818], [8.927, 3.645, 11.126], [1.318, 3.713, 13.602], [6.166, 9.104, 7.682], [8.04, 3.655, 7.147], [0.799, 3.981, 12.096], [0.133, 5.077, 9.739], [8.747, 8.414, 9.378], [9.86, 1.13, 8.131], [1.926, 6.781, 16.424], [4.162, 1.117, 11.783], [0.587, 2.547, 9.906], [2.357, 2.89, 5.624], [8.086, 9.859, 9.751], [7.411, 7.302, 11.64], [6.804, 4.389, 6.337], [10.483, 3.793, 10.734], [1.598, 4.3, 7.634], [7.876, 8.805, 12.224], [5.981, 8.136, 6.374], [6.844, 0.742, 11.57], [1.528, 5.65, 5.423], [5.403, 1.113, 10.79], [9.491, 1.085, 6.544], [6.095, 3.788, 9.374], [8.904, 10.156, 6.092], [3.611, 9.394, 7.87], [0.962, 7.053, 6.105], [7.854, 5.216, 15.451], [10.149, 8.397, 10.222], [7.739, 7.337, 10.042], [1.096, 0.039, 9.911], [6.605, 4.82, 10.512], [8.061, 10.222, 11.333], [4.432, 7.908, 11.725], [8.875, 8.168, 7.818], [4.966, 9.235, 8.761], [0.256, 5.11, 8.137], [4.49, 8.268, 10.096], [7.677, 4.497, 11.711], [3.306, 9.262, 6.27], [0.331, 9.653, 11.01], [5.297, 0.106, 9.533], [8.444, 2.309, 6.324], [2.621, 6.578, 23.515], [4.454, 3.197, 17.911], [2.617, 1.329, 23.518], [6.943, 7.834, 14.599], [6.118, 9.018, 23.573], [4.431, 0.586, 17.816], [4.366, 1.368, 21.563], [6.123, 0.037, 19.922], [9.619, 5.207, 22.043], [4.369, 2.622, 23.147], [0.87, 7.87, 23.145], [9.65, 4.49, 16.312], [7.868, 7.871, 23.145], [2.819, 5.978, 17.507], [2.043, 9.114, 18.52], [10.295, 8.054, 14.029], [7.868, 1.371, 21.562], [0.869, 2.62, 23.146], [0.88, 1.873, 18.779], [2.619, 9.019, 23.577], [8.057, 5.529, 17.841], [0.87, 4.092, 21.757], [0.865, 1.37, 21.561], [2.619, 3.77, 23.575], [9.617, 6.575, 23.515], [7.866, 6.62, 21.56], [3.977, 8.282, 18.898], [4.12, 1.824, 19.512], [6.117, 6.577, 23.515], [9.619, 3.766, 23.568], [9.591, 1.166, 19.583], [2.621, 10.457, 22.048], [7.787, 1.416, 16.076], [6.118, 1.328, 23.518], [6.118, 5.207, 22.044], [7.559, 0.057, 17.754], [9.7, 5.523, 19.926], [6.311, 4.019, 18.167], [4.326, 6.306, 19.009], [7.868, 9.344, 21.757], [6.119, 10.457, 22.048], [9.619, 9.015, 23.568], [6.119, 3.769, 23.572], [7.634, 1.406, 19.468], [4.366, 6.618, 21.558], [5.429, 5.687, 17.287], [6.076, 2.703, 19.758], [2.638, 0.152, 19.784], [8.618, 8.135, 16.585], [4.368, 4.092, 21.758], [4.368, 7.869, 23.145], [9.033, 8.489, 19.2], [2.396, 2.74, 19.624], [7.869, 2.622, 23.146], [8.094, 6.713, 19.49], [6.89, 6.941, 16.446], [4.369, 9.342, 21.758], [2.774, 5.374, 19.914], [1.007, 5.584, 18.971], [5.555, 9.418, 18.266], [9.62, 10.457, 22.046], [0.872, 9.343, 21.759], [2.619, 5.206, 22.045], [7.868, 4.093, 21.756], [5.444, 8.663, 16.417], [9.418, 2.52, 15.702], [6.11, 5.4, 19.803], [0.222, 3.733, 18.041], [7.82, 2.671, 17.845], [9.619, 1.325, 23.518], [0.868, 6.618, 21.561], [0.463, 10.277, 17.957], [9.428, 10.478, 15.856], [0.627, 1.12, 15.495], [1.573, 2.112, 13.879], [8.157, 5.996, 12.229], [2.026, 8.373, 16.611], [0.46, 6.103, 16.808], [9.229, 9.483, 17.724], [7.138, 0.071, 14.686], [1.128, 7.564, 19.095], [6.113, 2.688, 15.797], [6.581, 7.704, 18.519], [4.219, 0.61, 14.806], [5.511, 9.429, 14.566], [8.557, 8.972, 14.632], [4.004, 1.887, 16.372], [4.886, 5.697, 14.395], [3.053, 0.523, 13.226], [1.603, 10.063, 14.526], [1.431, 8.44, 13.825], [2.366, 6.735, 14.766], [6.317, 4.305, 14.568]]}, "structure_after_r2SCAN": {"cell_angstrom": [10.5, 10.5, 29.0], "elements": "O O O O Si O O Si O O O Si O O Si O O Si O O O O O O O O O O Si O Si O Si O O Si O Si O O O O Si O Si O O Si O O Si Si Si O O Si O O O O O Si Si O Si Si O Si Si Si O O O O O O O O O O Hf Hf Hf Hf Hf O Hf O O Hf Hf O O O O O O O O Hf O O O Hf Hf O Hf O O Hf Hf O Hf O O Hf O O O O O O Hf O O Hf Hf Hf O O Hf Hf Hf O Hf O O O O O O O O O O Sc O O O O Ti O O O O O Sc Sc Sc O Sc O Ti O Sc", "tags": "010000101011000010001100101101100111011101101010101010001111111000110110212121212221211122121222221122121221111222212111122112112111222211111221111111111111111111111", "positions_angstrom": [[1.927, 1.31, 7.819], [2.931, 4.215, 13.394], [3.949, 4.829, 6.048], [0.362, 1.265, 5.698], [1.901, 1.433, 6.186], [4.692, 8.739, 5.564], [5.893, 7.21, 11.861], [2.369, 4.428, 6.178], [2.069, 1.673, 16.776], [0.579, 6.617, 7.622], [1.51, 9.215, 12.095], [3.495, 5.725, 13.463], [9.398, 4.539, 7.399], [5.057, 4.369, 8.249], [8.849, 8.543, 6.244], [2.846, 0.21, 5.672], [0.596, 4.255, 14.72], [0.757, 1.27, 8.936], [10.086, 7.746, 5.522], [2.122, 8.178, 6.043], [9.663, 0.06, 11.724], [6.999, 3.594, 12.766], [7.41, 8.107, 5.611], [7.438, 3.297, 8.624], [5.435, 2.572, 10.13], [5.612, 6.641, 6.858], [4.157, 8.945, 12.743], [3.41, 6.576, 12.055], [5.364, 5.053, 6.818], [8.921, 3.624, 11.03], [1.414, 3.602, 13.51], [6.166, 9.104, 7.682], [8.04, 3.655, 7.147], [0.761, 3.971, 12.081], [0.144, 5.092, 9.735], [8.8, 8.41, 9.376], [9.86, 1.13, 8.131], [1.955, 6.56, 16.094], [4.201, 1.063, 11.74], [0.606, 2.559, 9.882], [2.357, 2.89, 5.624], [8.139, 9.86, 9.715], [7.452, 7.277, 11.595], [6.804, 4.389, 6.337], [10.482, 3.794, 10.704], [1.598, 4.3, 7.634], [7.94, 8.79, 12.136], [5.981, 8.136, 6.374], [6.886, 0.736, 11.53], [1.528, 5.65, 5.423], [5.446, 1.107, 10.767], [9.491, 1.085, 6.544], [6.092, 3.787, 9.362], [8.904, 10.156, 6.092], [3.611, 9.394, 7.87], [0.962, 7.053, 6.105], [7.894, 5.101, 15.216], [10.206, 8.397, 10.214], [7.808, 7.307, 10.005], [1.12, 0.049, 9.912], [6.595, 4.843, 10.472], [8.11, 10.231, 11.288], [4.426, 7.799, 11.59], [8.875, 8.168, 7.818], [4.966, 9.235, 8.761], [0.256, 5.11, 8.137], [4.489, 8.213, 9.997], [7.687, 4.474, 11.636], [3.306, 9.262, 6.27], [0.386, 9.644, 11.02], [5.333, 0.09, 9.527], [8.444, 2.309, 6.324], [2.745, 6.545, 23.163], [4.532, 3.184, 17.645], [2.741, 1.296, 23.166], [7.03, 7.75, 14.317], [6.243, 8.985, 23.222], [4.558, 0.53, 17.535], [4.49, 1.335, 21.212], [6.259, -0.007, 19.594], [9.743, 5.174, 21.692], [4.493, 2.588, 22.796], [0.994, 7.837, 22.794], [9.693, 4.302, 16.227], [7.992, 7.838, 22.793], [2.944, 5.891, 17.162], [2.15, 9.028, 18.052], [10.36, 7.975, 13.928], [7.992, 1.338, 21.211], [0.993, 2.587, 22.794], [1.098, 1.688, 18.713], [2.744, 8.986, 23.225], [8.184, 5.438, 17.554], [0.994, 4.059, 21.406], [0.989, 1.337, 21.21], [2.743, 3.737, 23.223], [9.742, 6.542, 23.164], [7.99, 6.588, 21.209], [4.042, 8.247, 18.498], [4.278, 1.816, 19.186], [6.241, 6.544, 23.164], [9.743, 3.733, 23.217], [9.717, 0.852, 19.324], [2.745, 10.424, 21.697], [7.854, 1.344, 15.76], [6.243, 1.295, 23.166], [6.243, 5.174, 21.693], [7.624, 0.015, 17.432], [9.806, 5.501, 19.606], [6.442, 3.923, 17.807], [4.482, 6.264, 18.634], [7.992, 9.311, 21.406], [6.243, 10.424, 21.696], [9.744, 8.982, 23.217], [6.244, 3.736, 23.22], [7.789, 1.332, 19.137], [4.491, 6.585, 21.207], [5.553, 5.584, 16.92], [6.237, 2.634, 19.399], [2.611, 0.126, 19.375], [8.667, 8.096, 16.323], [4.493, 4.059, 21.406], [4.492, 7.836, 22.794], [9.086, 8.43, 18.885], [2.572, 2.713, 19.448], [7.993, 2.588, 22.794], [8.179, 6.646, 19.165], [7.001, 6.865, 16.128], [4.493, 9.309, 21.407], [2.92, 5.375, 19.579], [1.12, 5.509, 18.705], [5.671, 9.364, 17.957], [9.744, 10.424, 21.694], [0.997, 9.31, 21.407], [2.743, 5.174, 21.694], [7.992, 4.06, 21.405], [5.549, 8.61, 16.126], [9.474, 2.437, 15.378], [6.223, 5.316, 19.461], [0.328, 3.597, 17.886], [8.06, 2.646, 17.55], [9.743, 1.292, 23.166], [0.992, 6.585, 21.209], [0.578, 10.217, 17.512], [9.462, 10.428, 15.584], [0.676, 1.074, 15.422], [1.648, 1.999, 13.733], [8.17, 5.955, 12.186], [1.994, 8.185, 16.127], [0.509, 5.963, 16.621], [9.321, 9.448, 17.44], [7.18, 0.017, 14.406], [1.238, 7.538, 18.702], [6.182, 2.637, 15.666], [6.585, 7.584, 18.255], [4.262, 0.506, 14.613], [5.55, 9.374, 14.299], [8.618, 8.937, 14.384], [4.041, 1.83, 16.117], [4.931, 5.671, 14.132], [2.999, 0.425, 13.078], [1.63, 10.066, 14.494], [1.494, 8.406, 13.887], [2.364, 6.516, 14.448], [6.305, 4.248, 14.411]]}, "run_times": ["melt and quench of 2 cells with the learned potential PET-MAD, 64 runs (165 atoms): 2,443 to 5,454 s each on 4 vCPUs (AMD EPYC, Intel Xeon).", "r²SCAN relaxation, 128 runs (165 atoms): 82 to 1,142 s each on 16 vCPUs (AMD EPYC, Intel Xeon).", "HSE06 single point, 4 runs (165 atoms): 401 to 666 s each on 16 vCPUs (AMD EPYC)."]}